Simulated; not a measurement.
{"material": "amorphous Si₆₂Al₂₂Ca₁₆ oxide", "nominal_atomic_percent": {"Al": 8.06, "Ca": 5.86, "O": 63.37, "Si": 22.71}, "how_its_cells_were_made": "The learned potential PET-MAD-S 1.6 cooled 6 melts of about 100 atoms (starting temperature 3800 to 4300 K) at 84 to 94 K/ps, with its pressure corrected to DFT's, to 45% of their starting temperature, and then to 300 K in a few ps. VASP, in r²SCAN+rVV10 without spin, then relaxed each glass's atoms and volume at 0 K. Springs kept the hot anions from pairing. So fast a quench leaves more disorder than a real glass has, and the composition may really crystallise or unmix.", "cell": "Number 2 of 6. One cell's values scatter about the glass's.", "atoms_in_the_cell": {"Al": 8, "Ca": 6, "O": 64, "Si": 23}, "structure": {"method": "A learned potential's quench, last relaxed in r²SCAN+rVV10 by our DFT code.", "cubic_cell_side_angstrom": 11.243, "positions_angstrom": {"Al": [[6.7, 9.8, 8.56], [9.44, 8.69, 6.78], [8.01, 2.23, 9.48], [3.69, 10.9, 1.47], [8.59, 4.6, 0.62], [3.14, 5.87, 6.98], [10.36, 6.97, 0.76], [6.87, 7.38, 7.95]], "Ca": [[9.34, 10.0, 10.05], [9.88, 7.65, 3.96], [1.83, 1.63, 3.95], [11.14, 5.62, 9.21], [10.49, 2.0, 6.45], [3.49, 8.42, 8.77]], "O": [[0.59, 1.54, 10.8], [7.38, 0.76, 0.97], [9.44, 1.22, 9.79], [3.91, 9.18, 1.69], [2.91, 4.93, 11.04], [10.88, 8.89, 5.61], [6.11, 3.04, 5.93], [8.84, 1.85, 2.99], [0.15, 1.6, 2.16], [8.39, 8.81, 5.32], [10.22, 9.99, 7.81], [2.84, 7.58, 6.53], [10.38, 4.41, 6.25], [1.99, 9.6, 4.76], [9.6, 8.38, 1.72], [4.07, 4.88, 5.87], [8.1, 8.74, 8.1], [1.66, 9.9, 7.33], [11.11, 9.78, 3.22], [7.07, 10.34, 10.19], [0.82, 5.48, 4.55], [6.49, 1.55, 9.92], [8.73, 5.65, 4.52], [3.99, 9.8, 6.65], [8.6, 10.56, 2.73], [6.52, 7.2, 6.25], [8.13, 2.37, 7.7], [7.3, 6.13, 9.02], [6.33, 10.82, 7.23], [5.44, 5.12, 10.61], [10.62, 3.68, 3.41], [10.55, 10.79, 0.85], [1.51, 5.2, 7.12], [1.15, 2.99, 5.57], [1.36, 7.56, 9.06], [3.86, 0.67, 2.92], [2.71, 6.73, 1.76], [7.05, 7.32, 3.64], [1.49, 4.48, 2.1], [7.76, 3.86, 10.38], [3.81, 6.0, 8.64], [6.1, 3.86, 8.4], [0.71, 10.1, 9.71], [6.1, 4.9, 4.12], [5.64, 8.43, 8.63], [0.33, 0.93, 8.23], [10.73, 6.21, 2.43], [9.68, 3.27, 0.94], [4.45, 2.84, 4.07], [9.34, 5.91, 11.1], [0.67, 6.12, 0.15], [1.88, 8.7, 0.19], [4.78, 0.59, 5.34], [4.87, 0.09, 0.26], [10.86, 3.34, 8.94], [7.76, 5.14, 2.08], [5.89, 9.45, 4.89], [9.61, 6.85, 6.8], [2.0, 0.06, 1.23], [0.24, 0.35, 5.13], [6.48, 0.99, 3.42], [4.0, 7.35, 10.86], [10.57, 8.18, 10.64], [7.88, 4.76, 6.76]], "Si": [[0.38, 10.04, 4.76], [6.35, 0.37, 10.98], [10.09, 2.61, 2.31], [0.29, 4.99, 3.09], [3.18, 8.03, 0.9], [9.94, 9.89, 2.1], [7.78, 0.71, 2.52], [7.36, 5.7, 3.52], [4.03, 5.81, 10.24], [0.83, 8.51, 10.21], [5.33, 10.48, 6.03], [0.77, 4.51, 5.89], [2.59, 9.13, 6.19], [10.93, 1.87, 9.5], [4.97, 1.28, 3.9], [1.93, 5.54, 0.94], [0.58, 0.63, 0.88], [7.05, 3.44, 7.16], [6.91, 8.19, 5.04], [6.65, 4.81, 9.6], [9.14, 5.47, 6.11], [0.45, 10.53, 8.16], [5.12, 4.01, 5.04]]}}, "density": {"method": "The volume that VASP's r²SCAN+rVV10 gave after the learned potential's quench.", "known_error": "It was 4% from the measured density (root mean square) in 45 oxide glasses and dense films.", "g_per_cm3": 2.48}, "thermal_conductivity": {"method": "Calculated by the harmonic theory of Allen and Feldman, in r²SCAN+rVV10 without spin, by our plane-wave PAW DFT code. That relaxed the cell's atoms again at its volume, to 0.003 eV/Å, and found its force constants by perturbation theory, at 500 eV and Γ. They were interpolated to 4×4×4 wavevectors, with the long-ranged forces of the Born charges. A mode's diffusivity sums its couplings to the others by the heat flux, and we gave that sum's delta function a Gaussian's standard deviation of 1.4 meV, which is four spacings of the lower half of the modes. The modes have Bose–Einstein statistics, and the structure is frozen at every temperature. Anharmonicity, the long free paths of sound waves, any electrons' heat and a film's interfaces are left out.", "known_error": "It usually reads low, and it failed its check on films. For about 55 bulk oxide glasses at room temperature, it gave a median 0.8 of the measured value, and 0.65 to 1.1 for eight in ten. About a quarter of those were measured as diffusivities, which we multiplied by our own heat capacities. For 19 oxide and nitride films the median was 0.8 too, but that range was 0.5 to 1.6, and it predicted the changes between one laboratory's films no better than assuming none. In–Zn and In–Ga–Zn oxides read 0.45 to 0.75, and no oxide of Hf or Zr could be checked. Other temperatures are nearly unchecked, and the cold values can be much lower still, as Si₃N₄'s was at 100 K.", "at_300_k_w_per_m_k": 0.876, "along_x_y_and_z_at_300_k_w_per_m_k": [0.94, 0.853, 0.836], "by_temperature_w_per_m_k": {"100 K": 0.424, "150 K": 0.6, "200 K": 0.723, "250 K": 0.811, "300 K": 0.876, "400 K": 0.965, "500 K": 1.02, "600 K": 1.05}}, "dielectric_response": {"method": "Perturbation theory in r²SCAN+rVV10 by our DFT code, on a shifted 2×2×2 mesh, with the ions' part from the harmonic modes at Γ. One soft mode can dominate that part in a cell.", "known_error": "These weren't themselves checked against measurements. In 356 oxide cells both constants were a median 2% above those of a method in VASP, whose static constant erred by about 25% against measured oxides. That one was 1.6 to 1.8 times too high for five of nine films with much La or Zr, and only 0.4 to 0.6 of the four highest measured constants, those of Nb₂O₅, SrTa₂O₆, LaLuO₃ and a bismuth borate.", "electronic_dielectric_constant": 2.35, "static_dielectric_constant": 5.7, "mean_born_charges_e": {"Al": 2.68, "Ca": 2.34, "O": -1.67, "Si": 3.11}}, "run_times": ["r²SCAN+rVV10 relaxation, perturbation theory with a field and Allen–Feldman sums in our DFT code (101 atoms): 386 s on 16 vCPUs (AMD EPYC)."]}